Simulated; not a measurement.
{"formula": "SrGeIrO6", "space_group": "P-31c", "property": "magnetocrystalline anisotropy and orbital moments", "method": {"name": "r²SCAN with spin–orbit coupling, in the projected form, by second variation", "program": "dft", "known_error": "Our tests hardly cover such a crystal, and so don't give its error. r²SCAN has no unique form for spins that can tilt. On 60 random magnets with small cells, in the DFT code but with older PAW data and coarser k-meshes, the spin–orbit part in its multicollinear form, which we trust less, differed from the projected form's by a median of 21%, and had the other sign for 6. In the projected form, second variation came within 10% of self-consistent runs for 56 of the 58 of those that had both."}, "notes": ["These values belong to the calculated collinear order, which may well not be the real one, and another order would have others.", "With so heavy an element, second variation can be a third off a self-consistent result.", "With 4d and 5d ions we have set three insulators against measurements, whose sizes are uncertain by a factor of two or three. For SrRu₂O₆ and NaOsO₃ r²SCAN gave the measured easy axis, but a smaller size, by up to about five times, or fifteen with canting left out. For (NH₄)₂ReF₆, with rubidium standing in for its ammonium, it gave about twice the size that a powder's susceptibility suggests, and the other sign.", "The anisotropy is for 0 K, and includes the dipolar energy. We haven't tested the orbital moments against measurements.", "The remaining notes are on the crystal's structure and ground state.", "The magnetic orders were compared without spin–orbit coupling, which is strong on Ir, and can change which is lowest.", "r²SCAN can choose the wrong magnetic order, or give one to a crystal that really has none."], "caution": "The crystal's structure or ground state is in some doubt; see the notes after the results.", "structure": {"cell": {"a": 5.082, "c": 10.805}, "sites": [["Sr", "2b", 0, 0, 0], ["Ge", "2c", "1/3", "2/3", 0.25], ["Ir", "2d", "2/3", "1/3", 0.25], ["O", "12i", 0.0042, 0.3779, 0.1524]], "relaxed_in": "r²SCAN", "starting_structure": "a calculated one from the Alexandria database"}, "values": {"anisotropy_constant_MJ_per_m3": 16.9, "anisotropy_energy_meV_per_magnetic_atom": 13, "easy_axis": "[0.20 0 1]", "hard_axis": "[120]", "direction_is_clear_of_the_known_error": null, "orbital_moments_μB": {"spins along [0.20 0 1]": {"Ir": -0.038, "O": 0.016}, "spins along [1 0 −0.04]": {"Ir": 0.0, "O": 0.01}}}, "ground_state": {"method": "r²SCAN", "program": "dft", "energy_above_hull_meV_per_atom": 4, "magnetic_order": "antiferromagnetic", "kind_of_order_is_decided_in_this_method": null}, "notes_on_the_results": {"notes": ["In the calculated order, spins are opposed in 2/3 of the Ir–Ir pairs at 5.08 Å and in 1/3 at 6.15 Å. The real crystal's pattern can be another.", "These values may be far off, even in sign, since it is an insulator whose Ir has a d orbital of the minority spin that is 52% full.", "Spin–orbit coupling is added to the collinear state by second variation. In r²SCAN the spin moments within atomic spheres are Ir ±1.09, O ±0.17 μB. Without spin–orbit coupling, and on a rough k-mesh, the gap is about 0.6 eV.", "The easiest direction comes out as [0.20 0 1]. Spins along [1 0 −0.04] cost 12.71 meV per magnetic atom more, and along [120], the hardest, 13.26. The barrier between the first two is K = 16.86 MJ/m³, to within about 0.03 from the k-points and their smearing. The order has less symmetry than the crystal, and this is for the domain whose spins are reversed by the shortest step along [110] and kept by that along a.", "In meV per magnetic atom, the energy along [1 0 −0.04] less that along [0.20 0 1] is made of +12.72 from spin–orbit coupling in second variation and +0.00 from the dipolar fields between the atoms (without a sample's shape). Half the change in each element's spin–orbit energy is Sr −0.12, Ge +0.09, Ir +13.68, O +0.31. That splits what two elements cause together equally between them, and would add up to the first part if second order were exact.", "Orbital moments are means over a site's atoms, projected on orthogonalised (Löwdin) atomic orbitals, in second variation, and positive where parallel to the atom's spin.", "The dipolar part is summed over the spin density of the run without spin–orbit coupling. It leaves out each atom's field on itself, taking an atom to be all the points that lie nearest to it.", "In its projected form, r²SCAN sees the spin density only along the direction that is being tested, so a tilt of the spins away from that direction has no exchange field.", "The finest k-mesh has 360 points, with a smearing of 0.05 eV. The directions are compared by their free energies at that smearing. The PAW data and the cutoff, of 627 eV, are the defaults of the DFT code.", "The remaining notes are on the crystal's structure and ground state.", "The magnetic order is undecided, since the states that were compared may fill their orbitals differently.", "Without a U, the gap in r²SCAN of a compound with moments on an open d shell can be several times too narrow.", "Whether the kind of magnetic order is decided isn't given."]}, "run_times": {"this_property": ["r²SCAN single point (36 atoms, 45 k-points, spin-polarised): 40 s on 8 vCPUs (Intel Xeon).", "NumPy and SciPy, dipolar sum over the spin density: 30 s on 8 vCPUs (Intel Xeon).", "r²SCAN single point with force-theorem magnetic anisotropy, continued from the converged state (36 atoms, 45 k-points, 360-point k-mesh for the non-self-consistent bands, spin-polarised): 7.6 min on 8 vCPUs (Intel Xeon).", "Together these used 70 vCPU-minutes."]}}